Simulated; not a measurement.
{"formula": "RaSr2Se3", "space_group": "P-3m1", "property": "refractive index and optical absorption", "method": {"name": "r²SCAN+rVV10 by independent particles, moved to HSE06's gap, without excitons, local fields, phonons or spin–orbit coupling", "program": "dft", "known_error": "In our tests on 54 crystals with direct gaps over 1.2 eV, it missed the refractive index measured below the gap by 3% on average, while Abbe numbers were about a quarter too high, and absorption near the edge was often only half the measured."}, "notes": ["The onsets share the error of HSE06's gap. In our tests on 150 semiconductors to which it gave 1 to 4 eV, HSE06 missed the measured gap by 0.3 eV on average, and was up to about 1 eV too narrow in ionic ones.", "The remaining notes are on the crystal's structure and ground state.", "Nearly all the compounds of Ra from which the hull is built are copies of like elements' compounds, so a missing competing phase is likelier than usual.", "The gap in r²SCAN+rVV10 is typically 20 to 30% too narrow, by our tests.", "With spin–orbit coupling a gap in r²SCAN+rVV10 is usually too narrow, so it needn't be nearer the real one than the gap without."], "caution": "Some of these results are doubtful; see the notes after them.", "structure": {"cell": {"a": 4.537, "c": 11.185}, "sites": [["Ra", "1a", 0, 0, 0], ["Sr", "2d", "1/3", "2/3", 0.3427], ["Se", "1b", 0, 0, 0.5], ["Se", "2d", "1/3", "2/3", 0.8143]], "relaxed_in": "r²SCAN+rVV10", "starting_structure": "a guess, made by putting other elements into another crystal's structure, with its cell estimated from like compounds, by learned potentials and a fit to DFT's volumes"}, "values": {"refractive_index_at_long_wavelengths": 2.18, "electronic_permittivity": 4.74, "refractive_index_at_589_nm": 2.29, "refractive_index_at_589_nm_by_polarisation": {"across c": 2.28, "along c": 2.3}, "birefringence_at_long_wavelengths": 0.011, "birefringence_at_589_nm": 0.017, "abbe_number": 13, "onset_of_direct_absorption_at_1_per_μm_eV": 3.38, "onset_above_band_gap_eV": 0.44, "onset_of_direct_absorption_at_10_per_μm_eV": 3.58, "direct_absorption_at_589_nm_per_μm": 0, "efficiency_of_an_ideal_solar_cell_0.5_μm_thick_by_direct_absorption_percent": 1.5}, "ground_state": {"method": "r²SCAN+rVV10", "program": "dft", "energy_above_hull_meV_per_atom": 21, "magnetic_order": "none"}, "notes_on_the_results": {"notes": ["Every transition is moved up by 0.52 eV, which makes the least direct gap 3.37 eV, as in HSE06. The band gap in HSE06 is 2.93 eV, and without phonons nothing is absorbed between the two.", "The transition across r²SCAN+rVV10's least direct gap, at M, is allowed: its Kane energy 2|p|²/m is 1.63 eV, as a mean over polarisations (0.79 across c and 3.3 along c). Another strong transition lies only 0.04 eV higher, and isn't counted.", "The polarisations' onsets lie close together: their spread, from where one reaches 1 per μm to where all do, is 0.02 eV.", "Up to 10 eV, the mean ε₂, smoothed by 0.1 eV, has a peak of 7.3 at 6.7 eV.", "Sunlight (AM1.5G) offers 2.2 mA/cm² above the band gap of 2.93 eV, of which a film 500 nm thick on a mirror, with no reflection at its front, absorbs 0.6 by direct transitions. With only the radiative loss of a perfect absorber with that gap, a film's efficiency would be 1.5%. With so indirect a gap a real film also absorbs with a phonon's help, as silicon does, and could be far more efficient.", "Spin–orbit coupling, which is left out, narrows the least direct gap by 0.18 eV, and may move the onsets by as much."]}, "run_times": {"this_property": ["HSE06 single point with band energies (6 atoms, 50 k-points, bands at 2 k-points): 13 s on 16 vCPUs (AMD EPYC).", "r²SCAN+rVV10 single point with independent-particle optics, 2 runs (6 atoms, 72 k-points): 36 s (1 k-point for the optics, 30 empty bands) and 5.1 min (50 empty bands, k·p interpolation between the k-points) on 4 vCPUs (Intel Xeon).", "Together these used 26 vCPU-minutes."]}}